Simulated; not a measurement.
{"series": "Core levels after adsorption of the compounds MMe3 on amorphous HfO₂ with 6.7 OH per nm²", "what_changes": "the central atom M", "about": "These values are gathered from the members' own records, and the series may have further members that aren't given here. A pair of members is compared in the methods that have both. The methods disagree on it if two put it in opposite orders, each by more than any stated margin, and it's otherwise too close to tell if one is within that margin. Signs are counted likewise. A percentage is null where the mean size is within the margin. Agreement between methods doesn't show that they're right.", "quantities": [{"quantity": "shift of the named atom's line from the free molecule's, in eV", "methods_and_checks": ["Plane-wave PAW DFT in VASP 6.6.1, as the difference of total energies with and without a core hole, corrected on a surface for the hole's periodic images. Each functional takes the same structure, which r²SCAN+rVV10 in our DFT code relaxed, mostly from a learned potential's proposal. Each element's binding energies are tied to one measured line, so the functionals' agreement on their size shows little, and it's their changes between members that test them. The runs have a frozen core, and on our test molecules r²SCAN's 2p shifts of Al, Si, P and S were on average 6 to 7% larger than all-electron PySCF's, by up to 0.6 eV, and some metals' were off by as large a share or more. A small shift whose initial- and final-state parts nearly cancel can be off by a larger one. A member with unlike atoms of an element gives the sort that its note names. Unless the quantity names an element, that atom can be of another element from one member to the next, as the one that binds comes first. Outside metals each face has its own zero, its vacuum level, so a change of binding energy between faces includes that of their potentials, and spectra wouldn't show it as it stands. Members can differ in their site and coverage, and their own records have the known errors."], "members": [{"member": "BMe3", "note": "1s of B in BMe3, bonded to 3 C, and to O of the surface; counted from free BMe3's B bonded to 3 C; its sort is unchecked against measurements", "r²SCAN": -3.0, "HSE06": -3.06, "PBEsol": -3.03}, {"member": "AlMe3", "note": "2p3/2 of Al in AlMe3, bonded to 3 C, and to O of the surface; counted from free AlMe3's Al bonded to 3 C; its sort is unchecked against measurements", "r²SCAN": -2.18, "HSE06": -2.16, "PBEsol": -2.26}, {"member": "GaMe3", "note": "2p3/2 of Ga in GaMe3, bonded to 3 C, and to O of the surface; counted from free GaMe3's Ga bonded to 3 C; its sort is unchecked against measurements", "r²SCAN": -2.69, "HSE06": -2.67, "PBEsol": -2.72}, {"member": "InMe3", "note": "3d5/2 of In in InMe3, bonded to 3 C, and to O of the surface; counted from free InMe3's In bonded to 3 C; its sort is unchecked against measurements", "r²SCAN": -2.53, "HSE06": -2.52, "PBEsol": -2.56}], "agreement": {"margin": 0.1, "all methods": {"on_each_member's_sign": {"agree": 4, "disagree": 0}, "on_each_pair's_order": {"agree": 6, "disagree": 0}}, "HSE06 against r²SCAN": {"on_each_member's_sign": {"agree": 4, "disagree": 0}, "on_each_pair's_order": {"agree": 6, "disagree": 0}, "mean_difference": -0.0025, "mean_absolute_difference_as_percent_of_the_mean_size": 1.1, "mean_absolute_difference_in_changes_between_members_as_percent_of_their_mean_size": 9.5}, "PBEsol against r²SCAN": {"on_each_member's_sign": {"agree": 4, "disagree": 0}, "on_each_pair's_order": {"agree": 6, "disagree": 0}, "mean_difference": -0.0425, "mean_absolute_difference_as_percent_of_the_mean_size": 1.6, "mean_absolute_difference_in_changes_between_members_as_percent_of_their_mean_size": 5.7}}}, {"quantity": "C 1s binding energy from the clean face's vacuum level, in eV", "methods_and_checks": ["Plane-wave PAW DFT in VASP 6.6.1, as the difference of total energies with and without a core hole, corrected on a surface for the hole's periodic images. Each functional takes the same structure, which r²SCAN+rVV10 in our DFT code relaxed, mostly from a learned potential's proposal. Each element's binding energies are tied to one measured line, so the functionals' agreement on their size shows little, and it's their changes between members that test them. The runs have a frozen core, and on our test molecules r²SCAN's 2p shifts of Al, Si, P and S were on average 6 to 7% larger than all-electron PySCF's, by up to 0.6 eV, and some metals' were off by as large a share or more. A small shift whose initial- and final-state parts nearly cancel can be off by a larger one. A member with unlike atoms of an element gives the sort that its note names. Unless the quantity names an element, that atom can be of another element from one member to the next, as the one that binds comes first. Outside metals each face has its own zero, its vacuum level, so a change of binding energy between faces includes that of their potentials, and spectra wouldn't show it as it stands. Members can differ in their site and coverage, and their own records have the known errors."], "members": [{"member": "BMe3", "note": "1s of C in BMe3, bonded to 3 H and B; its sort is unchecked against measurements", "r²SCAN": 287.46, "HSE06": 287.49, "PBEsol": 287.5}, {"member": "AlMe3", "note": "1s of C in AlMe3, bonded to 3 H and Al, and to Hf of the surface; its sort is unchecked against measurements", "r²SCAN": 288.35, "HSE06": 288.43, "PBEsol": 288.4}, {"member": "GaMe3", "note": "1s of C in GaMe3, bonded to 3 H and Ga; its sort is unchecked against measurements", "r²SCAN": 287.47, "HSE06": 287.5, "PBEsol": 287.52}, {"member": "InMe3", "note": "1s of C in InMe3, bonded to 3 H and In; its sort is unchecked against measurements", "r²SCAN": 287.27, "HSE06": 287.31, "PBEsol": 287.36}], "agreement": {"margin": 0.1, "all methods": {"on_each_member's_sign": {"agree": 4, "disagree": 0}, "on_each_pair's_order": {"agree": 5, "disagree": 0, "too_close_to_tell": 1}}, "HSE06 against r²SCAN": {"on_each_member's_sign": {"agree": 4, "disagree": 0}, "on_each_pair's_order": {"agree": 5, "disagree": 0, "too_close_to_tell": 1}, "mean_difference": 0.045, "mean_absolute_difference_as_percent_of_the_mean_size": 0.0, "mean_absolute_difference_in_changes_between_members_as_percent_of_their_mean_size": 4.9}, "PBEsol against r²SCAN": {"on_each_member's_sign": {"agree": 4, "disagree": 0}, "on_each_pair's_order": {"agree": 5, "disagree": 0, "too_close_to_tell": 1}, "mean_difference": 0.0575, "mean_absolute_difference_as_percent_of_the_mean_size": 0.0, "mean_absolute_difference_in_changes_between_members_as_percent_of_their_mean_size": 4.6}}}, {"quantity": "shift from the substrate's own line, of a surface atom that the species has changed, in eV", "methods_and_checks": ["Plane-wave PAW DFT in VASP 6.6.1, as the difference of total energies with and without a core hole, corrected on a surface for the hole's periodic images. Each functional takes the same structure, which r²SCAN+rVV10 in our DFT code relaxed, mostly from a learned potential's proposal. Each element's binding energies are tied to one measured line, so the functionals' agreement on their size shows little, and it's their changes between members that test them. The runs have a frozen core, and on our test molecules r²SCAN's 2p shifts of Al, Si, P and S were on average 6 to 7% larger than all-electron PySCF's, by up to 0.6 eV, and some metals' were off by as large a share or more. A small shift whose initial- and final-state parts nearly cancel can be off by a larger one. A member with unlike atoms of an element gives the sort that its note names. Unless the quantity names an element, that atom can be of another element from one member to the next, as the one that binds comes first. Outside metals each face has its own zero, its vacuum level, so a change of binding energy between faces includes that of their potentials, and spectra wouldn't show it as it stands. Members can differ in their site and coverage, and their own records have the known errors."], "members": [{"member": "BMe3", "note": "1s of surface O bonded to H and Hf, and to B of the species; its sort is unchecked against measurements", "r²SCAN": 1.62, "HSE06": 1.62, "PBEsol": 1.49}, {"member": "AlMe3", "note": "4f7/2 of surface Hf bonded to 6 O, and to C of the species; its sort is unchecked against measurements", "r²SCAN": 0.87, "HSE06": 0.93, "PBEsol": 0.76}, {"member": "GaMe3", "note": "1s of surface O bonded to H and Hf, and to Ga of the species; its sort is unchecked against measurements", "r²SCAN": 1.22, "HSE06": 1.2, "PBEsol": 1.06}, {"member": "InMe3", "note": "1s of surface O bonded to 3 Hf, and to In of the species; its sort is unchecked against measurements", "r²SCAN": 0.03, "HSE06": 0.03, "PBEsol": 0.0}], "agreement": {"margin": 0.1, "all methods": {"on_each_member's_sign": {"agree": 3, "disagree": 0, "too_close_to_tell": 1}, "on_each_pair's_order": {"agree": 6, "disagree": 0}}, "HSE06 against r²SCAN": {"on_each_member's_sign": {"agree": 3, "disagree": 0, "too_close_to_tell": 1}, "on_each_pair's_order": {"agree": 6, "disagree": 0}, "mean_difference": 0.01, "mean_absolute_difference_as_percent_of_the_mean_size": 2.1, "mean_absolute_difference_in_changes_between_members_as_percent_of_their_mean_size": 4.7}, "PBEsol against r²SCAN": {"on_each_member's_sign": {"agree": 3, "disagree": 0, "too_close_to_tell": 1}, "on_each_pair's_order": {"agree": 6, "disagree": 0}, "mean_difference": -0.108, "mean_absolute_difference_as_percent_of_the_mean_size": 11.5, "mean_absolute_difference_in_changes_between_members_as_percent_of_their_mean_size": 8.0}}}]}